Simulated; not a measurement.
{"film": "amorphous In–Ga–Zn oxide (In:Ga:Zn = 2:3:1)", "defect": "an oxygen vacancy", "method": "Plane-wave PAW DFT in VASP 6.6.1, with the potentials In_d, Ga_d_GW, Zn, O and H, at 450 eV, in a periodic amorphous cell of about 72 metal atoms, made self-consistent at the one k-point (¼, ¼, ¼). Each run begins with a rough one in PBEsol, which in a charged cell gives a BRMIX warning, as it starts from neutral atoms. Every run is a single point at a structure that r²SCAN relaxed in our DFT code, in a cell that a learned potential had quenched. A defect's structure is a minimum from a search about one site. It needn't be the lowest there, nor its charge the stable one. The cell has one defect for about 100 O, and a uniform background cancels any charge. Its O are matched to the perfect film's by the least movement, which also names any vacant site, and a distance from the defect is from the nearest of that site and its H. r²SCAN and LAK are meta-GGAs, and HSE06 is a screened hybrid. A quadrupole coupling, as NMR sees it, is C_Q = eQV_zz/h, where V_zz is the largest principal value in size of the electric field gradient at the nucleus, with the atoms at rest and no spin. η is that tensor's asymmetry, from 0 to 1, and near 1 the sign of C_Q means little. Q is 2.85783 for ²H, −25.58 for ¹⁷O, 772 for ¹¹⁵In, 107 for ⁷¹Ga and 122 for ⁶⁷Zn, in mb (Pyykkö, Mol. Phys. 116, 1328, 2018), the last good to 8%. The cores are frozen, so their polarisation is left out. The atoms described are any H, any hydroxyl's O, the nearest metal to any H on metal and, where electrons are trapped, the nearby metal or pair of metals whose spheres gain most s electrons in r²SCAN. Beside an H, those must also match the metals that hold the electrons in our DFT code. If that leaves no O or no metal, the most changed one is added, which is that within 4 Å whose 1s level the defect moves most, up or down. In, Ga and Zn count as bonded to O within 2.65, 2.35 and 2.5 Å, and to H within 2.45, 2.2 and 2.25, and H to O within 1.3.", "film's_making": "The film is modelled by 8 cubic, periodic and stoichiometric cells of 174 atoms, with no surface and no hydrogen of their own. A learned potential cooled each from a melt, at 10 K/ps from 1,900 to 700 K, at no pressure. r²SCAN relaxed the cells to zero pressure, though a cube keeps a shear stress of about 1 GPa, and aged them: it put a vacancy (neutral, and +2) or a proton at each O, or a hydride beside each metal atom, relaxed, undid that and relaxed again, and kept any form that was over 0.04 eV lower with no O–O or metal–metal bond. A wider search can still find lower ones. A sputtered or ALD film isn't made so, and its structure may differ.", "known_errors": "Against PySCF's r²SCAN with all electrons in 11 small molecules, the gradients at In, Ga and Zn were on average 10 to 12% too small with the usual potentials, and 2 to 4% with semicore ones, which free the next s and p shells. With either they were about 4% too small at O, and 3% too large at H. In four cells of amorphous InGaZnO₄, semicore potentials raised In's by 10%, Ga's by 9% and Zn's by 4%. No value here is corrected for that. In five defects' cells with the usual potentials, a cutoff of 600 eV or four k-points moved an element's in r²SCAN by under 1% on average. No larger cell was tried, and no second code has repeated a film.", "lab_check": "Against seven measured couplings of Zn, Ga and O in crystalline oxides and hydroxides, r²SCAN's median miss was 20%, which misses our bar of 15%, LAK's 20% and HSE06's 18%. r²SCAN's were 20 to 26% too small at three Ga, 43% at the one Zn, and up to 17% too large at three O. With semicore potentials, which we tried afterwards, its median miss was 18%. We found none at In or H, or in a film.", "series": "Quadrupole couplings: oxygen vacancies in amorphous In–Ga–Zn oxide (In:Ga:Zn = 2:3:1)", "cell": {"name": "cell 8, site 119", "atoms_with_no_defect": "In24 Ga36 Zn12 O102", "side_Å": 12.92, "film's_density_g/cm³": 5.81}, "charge": "+2", "metals_about_the_vacant_site_in_the_perfect_film": "InGaZn", "atoms_within_4_Å_of_the_defect_or_described_below,_by_their_numbers_in_this_cell,_xyz_in_Å": "the vacant site: 0.00 0.00 0.00; Zn 71: -1.61 -1.58 -0.52; O 149: -1.34 1.39 1.36; In 20: 1.10 1.37 -1.70; Ga 48: -0.53 0.13 2.55; O 166: 1.13 -0.69 2.29; O 108: -1.79 -1.30 1.57; O 120: -2.22 0.11 -1.69; O 111: -0.69 2.58 -1.32; In 3: -2.46 1.68 -0.35; O 131: 2.00 -2.11 -0.81; O 97: -0.72 -2.14 -2.16; In 19: 1.68 -2.44 1.28; O 145: 0.27 0.47 -3.33; O 132: -0.13 -3.32 0.61; O 72: 1.95 2.88 -0.55; O 119: 2.79 0.31 -2.29; Ga 45: 0.87 -2.99 -2.03; O 147: 0.02 1.80 3.37; Ga 31: -1.48 -0.03 -3.66; Ga 26: -1.30 -3.08 2.16", "about_this_form": ["A wider search in r²SCAN has since found a lower form at this site and charge.", "The film doesn't go back once this defect is undone, so its changes include a lasting rearrangement."], "nuclei": [{"nucleus": "¹⁷O of atom 120", "is": "the most changed O within 4 Å", "neighbours_(and_how_many_O_each_metal_has)": "In at 2.08 Å (5 O), Ga at 2.11 Å (5 O), In at 2.14 Å (5 O), Zn at 2.14 Å (4 O)", "from_the_defect_Å": 2.79, "in_the_perfect_film": "Ga at 1.98 Å (5 O), Zn at 2.04 Å (4 O), In at 2.09 Å (5 O), In at 2.21 Å (6 O)", "moved_from_there_Å": 0.21, "in_the_perfect_film_in_r²SCAN": {"C_Q_MHz": -2.7, "η": 0.2}, "C_Q_MHz": {"r²SCAN": 2.13, "LAK": 2.04, "HSE06": 2.24}, "η": {"r²SCAN": 0.78, "LAK": 0.73, "HSE06": 0.79}}, {"nucleus": "¹¹⁵In of atom 20", "is": "the most changed metal within 4 Å", "neighbours": "O at 2.03, 2.08, 2.09 and 2.20 Å; nearest metal Zn at 3.10 Å", "from_the_defect_Å": 2.44, "in_the_perfect_film": "O at 2.06, 2.08, 2.14, 2.20 and 2.32 Å; nearest metal Zn at 3.20 Å", "moved_from_there_Å": 0.42, "in_the_perfect_film_in_r²SCAN": {"C_Q_MHz": 178, "η": 0.93}, "C_Q_MHz": {"r²SCAN": 666, "LAK": 654, "HSE06": 700}, "η": {"r²SCAN": 0.28, "LAK": 0.28, "HSE06": 0.28}}], "other_atoms_within_4_Å": {"columns": "the atom (and its neighbours), its distance from the defect in Å, C_Q in MHz in the perfect film in r²SCAN, the same here in r²SCAN, LAK and HSE06, and η here in r²SCAN", "rows": ["Zn 71 (4 O) 2.32 -19.8 14.9 -15.1 15.5 1.00", "O 149 (InGa2, was InGa3) 2.36 3.32 5.82 5.49 5.99 0.28", "Ga 48 (5 O) 2.61 -11.7 -15.7 -15.9 -16.3 0.73", "O 166 (InGa2) 2.65 3.44 4.29 4.16 4.39 0.91", "O 108 (Ga3Zn, was Ga3) 2.72 4.82 1.88 1.78 -1.95 0.93", "O 111 (In3Ga) 2.98 2.16 -1.25 -1.20 -1.29 0.77", "In 3 (5 O) 3.00 123 118 117 123 0.95", "O 131 (InGa2) 3.01 5.58 4.97 4.54 5.27 0.28", "O 97 (InGaZn) 3.12 3.54 3.34 3.15 3.47 0.14", "In 19 (5 O) 3.23 205 190 187 201 0.85", "O 145 (InGaZn2) 3.37 -2.57 -3.14 -2.93 -3.35 0.99", "O 132 (In2Ga) 3.38 3.46 2.89 2.75 3.00 0.66", "O 72 (In3Zn) 3.52 -2.43 -1.62 -1.54 1.74 0.96", "O 119 (InGa2Zn) 3.63 3.16 3.77 3.65 3.89 0.42", "Ga 45 (4 O) 3.71 14.0 -11.3 -11.2 -11.5 0.83", "O 147 (Ga3) 3.82 5.96 4.97 4.65 5.14 0.60", "Ga 31 (5 O) 3.95 21.6 -26.1 -26.5 -27.0 0.26", "Ga 26 (5 O) 3.98 -7.1 9.3 9.2 9.5 0.40"]}, "run_times": ["r²SCAN ground state, with core levels and field gradients, in VASP, 2 runs (173 to 174 atoms): 537 to 685 s each on 16 vCPUs (Intel Xeon).", "LAK ground state, with core levels and field gradients, in VASP (173 atoms): 936 s on 16 vCPUs (AMD EPYC).", "HSE06 ground state, with core levels and field gradients, in VASP (173 atoms): 4,289 s on 16 vCPUs (AMD EPYC)."]}